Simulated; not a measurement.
{"formula": "BaCuPaSe4", "space_group": "P2_1/m", "property": "electric field gradients and quadrupole couplings", "method": {"name": "r²SCAN+rVV10", "program": "dft", "known_error": "In our tests on 74 crystals, 83 quadrupole couplings of various elements lay typically 10% from the measured ones, and within 25% four times in five, though small ones can be far off."}, "notes": ["The gradients are for atoms at rest. Vzz is the tensor's principal value of largest size. A coupling is the size of eQVzz/h, for the isotope's tabulated quadrupole moment Q (Stone, IAEA, INDC(NDS)-0833, 2021). A site's number counts its element's sites in the structure's order.", "Spin–orbit coupling is left out, which can move the gradients at and beside Pa. In our tests it moved some heavy elements' by next to nothing, and Bi's in Bi₂Se₃ by over half.", "The remaining notes are on the crystal's structure and ground state.", "Few compounds of Pa have been made, so a missing competing phase is likelier than usual.", "r²SCAN+rVV10 puts Cu's and Ag's filled d levels too high, so such a compound's gap is typically 0.6 to 1.1 eV too narrow, and can close.", "With spin–orbit coupling a gap in r²SCAN+rVV10 is usually too narrow, so it needn't be nearer the real one than the gap without."], "caution": "Some of these results are doubtful; see the notes after them.", "structure": {"cell": {"a": 6.448, "b": 6.707, "c": 8.811, "beta": 109.61}, "sites": [["Ba", "2e", 0.232, 0.25, 0.052], ["Cu", "2e", 0.7771, 0.25, 0.6731], ["Pa", "2e", 0.2384, 0.25, 0.5602], ["Se", "2e", 0.5436, 0.25, 0.4057], ["Se", "2e", 0.5886, 0.25, 0.8618], ["Se", "4f", 0.0342, 0.5171, 0.7137]], "relaxed_in": "r²SCAN+rVV10", "starting_structure": "a calculated one from the Alexandria database"}, "values": {"sites": {"Ba": {"Vzz_1e21_V_per_m2": -7.68, "asymmetry": 0.12, "isotope": "137Ba", "quadrupole_coupling_size_MHz": 43.8, "highest_NQR_line_MHz": 22.0}, "Cu": {"Vzz_1e21_V_per_m2": 0.86, "asymmetry": 0.2, "Vzz_axis": "at 42° to its shortest bond (to Se)", "isotope": "63Cu", "quadrupole_coupling_size_MHz": 4.55, "highest_NQR_line_MHz": 2.29}, "Pa": {"Vzz_1e21_V_per_m2": null}, "Se1": {"Vzz_1e21_V_per_m2": -8.98, "asymmetry": 0.08}, "Se2": {"Vzz_1e21_V_per_m2": 8.0, "asymmetry": 0.3}, "Se3": {"Vzz_1e21_V_per_m2": 5.17, "asymmetry": 0.51}}}, "ground_state": {"method": "r²SCAN+rVV10", "program": "dft", "energy_above_hull_meV_per_atom": 10, "magnetic_order": "none"}, "notes_on_the_results": {"notes": ["In 10²¹ V/m², Vzz comes out as +40.7 (asymmetry 0.84) at Pa. That isn't given as a value, since the f shell may be partly filled, and this calculation can't be relied on for which of its orbitals are filled.", "By Löwdin's projections, Cu's d orbitals hold 9.72 electrons, and dxy + dx²−y² − (dxz + dyz)/2 − dz² is +0.02, with z along the axis of Vzz. These counts move charge from anions to cations, so they compare only between sites with like neighbours, and to about 0.03 electron. A positive imbalance makes Vzz more positive, but uneven p orbitals, which aren't counted, often outweigh it.", "Where the asymmetry is near 1, Vzz's sign and axis say little."]}, "run_times": {"this_property": ["r²SCAN+rVV10 single point with electric field gradients (14 atoms, 120 k-points): 12 s on 16 vCPUs (AMD EPYC).", "r²SCAN+rVV10 single point (14 atoms, 120 k-points): 33 s on 16 vCPUs (Intel Xeon).", "Together these used 12 vCPU-minutes."]}}